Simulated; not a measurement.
{"formula": "HgPtO2", "space_group": "R-3m", "property": "optical response and colour of a metal", "method": {"name": "r²SCAN", "program": "dft", "known_error": "In our tests on 21 metals, its reflectance near 633 nm missed the measured one by 4 percentage points in the median, but by 19 to 28 in copper, TiN and AuAl₂, and in an earlier test by 38 in VN."}, "notes": ["The spectrum is that of independent particles, without local fields or spin–orbit coupling. The free electrons' damping isn't calculated, but taken as 0.1 eV. The transitions between bands are smeared by 0.1 eV, and their lifetimes, which would smooth peaks and dips, are left out.", "A reflectance is a flat surface's at normal incidence, and the colour is that of its mirror reflection in daylight. They and ε are means over polarisations. The film is free-standing and has that mean ε, and the sunlight is AM1.5G. The sphere is far smaller than the wavelength, and a value for a range is a mean over photon energy. The dip is the lowest clear local minimum from 390 to 750 nm, and its place is only rough.", "The lowest plasmon is taken as the first energy at which ε₁ rises through zero with an ε₂ under 2, or under 5 if that zero is sharp. The strongest peak of energy loss can lie far higher. Over 8 eV ε₁ often grazes zero, so the plasmon can be many eV wide, and another zero could have counted. Its energy hasn't been tested against measurement."], "values": {"unscreened_plasma_energy_of_free_electrons_eV": 1.81, "least_unscreened_plasma_energy_over_polarisations_eV": 1.17, "polarisation_of_plasmon_and_onset": "across c", "lowest_plasmon_eV": 8.61, "interband_onset_eV": null, "reflectance_percent": {"450 nm": 23, "550 nm": 31, "633 nm": 38, "650 nm": 40}, "permittivity_at_633_nm": {"ε1": -0.86, "ε2": 7.0}, "dip_in_reflectance": {"wavelength_nm": 450, "reflectance_percent": 23}, "interband_ε2": {"0.5 eV": 21, "0.75 eV": 35, "1 eV": 42, "1.25 eV": 20, "1.5 eV": 12, "2 eV": 6.7, "3 eV": 6.9, "5 eV": 6.2}, "plasmonic_quality_−ε1/ε2_at_633_nm": 0.12, "colour_CIELAB": {"L*": 63, "a*": 4, "b*": 11, "C*": 12}, "sunlight_absorbed_by_an_opaque_piece_percent": 58, "daylight_through_a_10_nm_film_percent": 56, "width_of_hyperbolic_range_eV": 0.0, "absorption_of_a_small_sphere_in_water_um2_per_um3": {"400 to 700 nm": 20, "700 to 1350 nm": 8.1}, "mean_interband_ε2_from_800_to_2500_nm": 28}, "structure": {"cell": {"a": 3.148, "c": 22.946}, "sites": [["Hg", "3a", 0, 0, 0], ["Pt", "3b", 0, 0, 0.5], ["O", "6c", 0, 0, 0.1257]], "relaxed_in": "r²SCAN", "starting_structure": "a calculated one from the Materials Project"}, "ground_state": {"method": "r²SCAN", "program": "dft", "energy_above_hull_meV_per_atom": 124, "magnetic_order": "none"}, "notes_on_the_results": {"notes": ["The free electrons' plasma energy is 1.81 eV (2.1 across c and 1.2 along c). The plasmon is given for light polarised across c, where the crystal conducts best. That polarisation's ε₁ first rises through zero at 0.27 eV, but with an ε₂ of 29 that is too damped to count as a plasmon. The lowest zero that is sharp, or has little loss, is the plasmon at 8.61 eV.", "Up to 8 eV, the mean ε₂ of the transitions between bands has local peaks of 44 at 0.9 eV, 6.9 at 3.0 eV, 9.7 at 4.8 eV and 7.4 at 7.5 eV. For light polarised across c, the ε₂ of the transitions between bands is already over 1 at 0.3 eV, the lowest energy that is looked at, so no onset is given. A clear window, in which it stays under 1 just above the plasmon, is looked for only where the plasmon lies under 5 eV.", "At 633 nm, by axis, ε is −3.2 + 9.2i across c and 3.9 + 2.8i along c. Depending on the polarisation, it reflects 50% across c and 16% along c, a contrast of 34 points.", "Between 0.5 and 5 eV, a small sphere of it in water absorbs with its most prominent peak at 3.84 eV, where its cross-section for each volume is 39 μm² per μm³ and ε is 0.09 + 5.4i for the polarisation that absorbs most. By 5 eV that cross-section has risen further, to 51. The sphere's plasmon needs ε₁ near −3.5 and a small ε₂.", "From 0.99 eV to 2.29 eV, ε₁ is negative for one polarisation and positive for another, and that is the widest of several such stretches. But to count as hyperbolic it has to be larger in size than ε₂ in both, and no such range is 0.05 eV wide. Within that stretch it comes nearest at 1.36 eV, where ε is −12 + 20i across c and 2.5 + 4.1i along c."]}, "run_times": {"this_property": ["r²SCAN single point with independent-particle optics (4 atoms, 1,024 k-points, 52 bands, k·p interpolation between the k-points): 39 s on 4 vCPUs (Intel Xeon)."]}}